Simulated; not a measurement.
{"formula": "NiRh2Se4", "space_group": "C2/m", "property": "surface energy and work function", "of": {"face": "(2 0 -1)", "termination": "Se, with Rh at 0.24 Å, Se at 0.49 Å and Ni at 1.60 Å beneath it as cut"}, "method": {"name": "r²SCAN on a slab", "program": "dft", "known_error": "In our r²SCAN tests on four faces of Fe and Ni, work functions were 0.25 to 1.0 eV too low, and Fe's mean surface energy matched measurement; other magnets' are untested."}, "notes": ["The slab was started in the crystal's magnetic order, and no other was tried at the face.", "The surface stress is rough: in our test on one face of a metal, it went from 0.8 to 1.9 N/m with the mesh and the thickness.", "The moments are sizes, for each element's outermost atoms, however deep those lie. Each is within a sphere whose radius is about 0.4 of its atom's shortest bond, so a change in that bond at the face changes the value by that alone.", "The cut breaks 8.5 Rh–Se (2.54 Å) bonds per nm², for the two new faces together.", "The slab is bare and stoichiometric. A learned potential (PET-OMat) chose its cut and starting positions, from which r²SCAN relaxed it. A reconstruction may have been missed, and no other thickness was tried.", "The remaining notes are on the crystal's structure and ground state.", "A real form can lie above another if it is made at high pressure or temperature. DFT can also misrank two forms, as r²SCAN puts rutile above anatase, and hcp Co above bcc.", "Without a U, r²SCAN can turn an insulating sulfide or selenide with moments into a metal, as r²SCAN did GaV₄S₈ in our tests, though most such metals had no gap in HSE06 either.", "r²SCAN can give a metal moments that are too large, or that the real one lacks, and can choose the wrong order."], "caution": "The crystal's structure or ground state is in some doubt; see the notes after the results.", "values": {"surface_energy_J_per_m2": 0.45, "work_function_eV": 5.23, "tensile_surface_stress_averaged_over_directions_N_per_m": 1.3, "outer_atoms_move_out_from_slab_middle_A": {"Se": -0.07}, "moment_within_spheres_of_topmost_atoms_μB": {"Ni": 0.94}, "their_moment_within_spheres_in_the_crystal_μB": {"Ni": 1.07}}, "structure": {"cell": {"a": 12.594, "b": 3.683, "c": 6.402, "beta": 119.86}, "sites": [["Ni", "2a", 0, 0, 0], ["Rh", "4i", 0.2603, 0, 0.2732], ["Se", "4i", 0.1263, 0, 0.4543], ["Se", "4i", 0.3699, 0, 0.0309]], "relaxed_in": "r²SCAN", "starting_structure": "a measured one from the Crystallography Open Database", "slab": {"atoms": 28, "thickness_A": 11.0, "surface_cell": {"a": 3.68, "b": 12.73, "gamma": 90.0}}}, "ground_state": {"method": "r²SCAN", "program": "dft", "energy_above_hull_meV_per_atom": 49, "magnetic_order": "antiferromagnetic"}, "notes_on_the_results": {"notes": ["The remaining notes are on the crystal's structure and ground state.", "The crystal lies 49 meV per atom above another structure of this formula, one built by analogy with a form of NiRh₂S₄, in space group Fd-3m.", "A non-collinear magnetic order, of which none was calculated, is likely to be lower."]}, "run_times": {"this_property": ["The learned potential PET-OMat, first guess at the structure, which DFT may not use (14 atoms): 11 s on 4 vCPUs (AMD EPYC).", "The learned potential PET-OMat, screening and relaxations of candidate slabs, 3 runs (at most 96 atoms): from 47 s (1 face) to 4.5 min (16 faces) on 16 vCPUs, summing to 6.1 min.", "r²SCAN relaxation in a fixed cell, 5 runs (spin-polarised, cell with vacuum): from 35 s (28 atoms, 30 k-points, 6 steps) to 1.8 min (28 atoms, 25 k-points, 6 steps) on 16 vCPUs, summing to 6.0 min.", "r²SCAN single point, 8 runs (spin-polarised): from 29 s (14 atoms, 810 k-points) to 2.6 min (28 atoms, 384 k-points) on 16 vCPUs, summing to 8.3 min.", "Together these used 5.5 vCPU-hours.", "These runs were for 4 cuts of its faces together."]}}